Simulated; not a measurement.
{"formula": "TaNiAs2", "space_group": "Pnma", "property": "relaxed structure and formation energy", "method": {"name": "r²SCAN", "program": "dft", "known_error": "On compounds other than oxides and halides in our tests, it missed measured formation enthalpies by 0.06 eV per atom and volumes by 1.6% on average. Its competing phases and elements may have used any of our builds. Put on one zero, their energies agreed within 0.13 meV per atom in nine of ten, but about one magnetic run in fifty ended in another state."}, "notes": ["A learned potential took the relaxation's first steps, and DFT finished it. No distortion of lower symmetry was looked for, except any that an order of spins or orbitals brings, so the crystal may be unstable against one.", "The values with spin–orbit coupling rest on a further run, with no atom moved. All the others leave it out.", "The hull is built from a list of measured and predicted phases of these elements, in the same method. Most of those were relaxed by a learned potential and then loosely by DFT, which in a few left the potential's cell as it was.", "In our tests the cohesive energies of 22 transition metals missed by 0.4 eV per atom on average, and a compound carries its elements' errors in proportion.", "The states at the Fermi level are averaged over about 0.1 eV.", "A label such as As1 counts that element's sites, in the structure's order.", "The formation energy is relative to bcc Ta, ferromagnetic fcc Ni and black As (not its usual form).", "Our list of phases has no other structure of this formula, so none was compared."], "structure": {"cell": {"a": 5.627, "b": 3.49, "c": 12.513}, "sites": [["Ta", "4c", 0.0059, 0.25, 0.1712], ["Ni", "4c", 0.025, 0.25, 0.4108], ["As", "4c", 0.1501, 0.25, 0.6906], ["As", "4c", 0.1984, 0.25, 0.9643]], "relaxed_in": "r²SCAN", "before_relaxation": {"source": "a calculated one from the Alexandria database", "space_group": "Pnma", "cell": {"a": 5.678, "b": 3.525, "c": 12.53}, "sites": [["Ta", "4c", 0.0098, 0.25, 0.1717], ["Ni", "4c", 0.0289, 0.25, 0.4122], ["As", "4c", 0.1464, 0.25, 0.6899], ["As", "4c", 0.194, 0.25, 0.965]]}}, "values": {"formation_energy_eV_per_atom": -0.455, "energy_above_hull_meV_per_atom": 20, "cohesive_energy_eV_per_atom": 5.04, "band_gap_eV": 0.0, "states_at_fermi_level_per_eV_per_atom": 0.33, "unenhanced_sommerfeld_coefficient_mJ_per_K2_per_mol_of_atoms": 0.77, "density_g_per_cm3": 10.53, "volume_Å3_per_atom": 15.36, "magnetic_order": "none", "formation_energy_with_spin_orbit_eV_per_atom": -0.452, "band_gap_with_spin_orbit_eV": 0.0, "states_at_fermi_level_with_spin_orbit_per_eV_per_atom": 0.32, "dimensions_of_bonding": 3, "is_polar": false, "nearest_neighbours_Å": {"Ni–As": 2.37, "Ta–As": 2.61}, "neighbours": {"Ta": "7 As at 2.61 to 2.81 Å, 3 Ni (1 at 2.89, 1 at 3.00 and 1 at 3.10 Å) and 4 Ta (2 at 3.44 and 2 at 3.49 Å)", "Ni": "5 As (2 at 2.37, 1 at 2.41 and 2 at 2.43 Å), 2 Ni at 2.85 Å and 3 Ta (1 at 2.89, 1 at 3.00 and 1 at 3.10 Å) [NiAs₅ square pyramid]", "As1": "2 Ni at 2.37 Å and 4 Ta (2 at 2.61 and 2 at 2.62 Å)", "As2": "3 Ni (1 at 2.41 and 2 at 2.43 Å) and 3 Ta (2 at 2.69 and 1 at 2.81 Å)"}, "lowest_mixture_of_other_formulas": [{"formula": "Ni11As8", "space_group": "P4_12_12", "share_of_atoms": 0.432, "formation_energy_eV_per_atom": -0.309, "structure_is_from": "the Materials Project"}, {"formula": "TaAs", "space_group": "I4_1md", "share_of_atoms": 0.364, "formation_energy_eV_per_atom": -0.636, "structure_is_from": "the Materials Project"}, {"formula": "TaAs2", "space_group": "C2/m", "share_of_atoms": 0.204, "formation_energy_eV_per_atom": -0.537, "structure_is_from": "the Materials Project"}], "energy_above_that_mixture_meV_per_atom": 20}, "notes_on_the_results": {"notes": ["Through its 7 As, Ta shares faces with 2 Ta and 1 Ni, edges with 4 Ta and 2 Ni, and corners with 4 Ta and 10 Ni. Through its 5 As, Ni shares a face with 1 Ta, edges with 2 Ta and 4 Ni, and corners with 10 Ta.", "The relaxed crystal is itself among the listed phases, one built by analogy with a form of NbNiAs₂.", "No lower state came from starting with parallel or opposed spins."]}, "run_times": {"relaxation_and_ground_state": ["The learned potential PET-OMat, first guess at the structure, which DFT may not use (16 atoms): 8 s on 4 vCPUs (AMD EPYC).", "r²SCAN single point, 4 runs (16 atoms): from 23 s (168 k-points, light settings) to 29 s (48 k-points, spin-polarised) on 4 vCPUs (AMD EPYC), summing to 1.7 min.", "r²SCAN single point, 9 runs: from 13 s (16 atoms, 140 k-points, spin-polarised, light settings) to 44 s (32 atoms, 96 k-points, spin-polarised, light settings) on 16 vCPUs, summing to 3.2 min.", "r²SCAN relaxation (16 atoms, 160 k-points, 7 steps): 20 s on 16 vCPUs (AMD EPYC).", "r²SCAN single point with band energies (16 atoms, 216 k-points, bands at 183 k-points): 20 s on 16 vCPUs (AMD EPYC).", "r²SCAN single point with density of states (16 atoms, 135 k-points, 1,080-point k-mesh for the density of states): 16 s on 16 vCPUs (AMD EPYC).", "r²SCAN+SOC single point with density of states (16 atoms, 135 k-points, 1,080-point k-mesh for the density of states): 96 s on 16 vCPUs (AMD EPYC).", "Together these used 99 vCPU-minutes."]}}